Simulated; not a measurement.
{"formula": "MnF2", "space_group": "P4_2/nmc", "property": "magnetic ground state among collinear orders", "method": {"name": "r²SCAN+U (U = 1.7 eV on Mn)", "program": "dft", "known_error": "On oxides and halides with a U in our tests, it told rightly whether a magnet has a net moment or is an antiferromagnet in 158 of 184, missed measured ordered moments by 0.3 μB on average, and gave an order to 10 of 11 that really have none. Its competing phases and elements may have used any of our builds. Put on one zero, their energies agreed within 0.13 meV per atom in nine of ten, but about one magnetic run in fifty ended in another state."}, "notes": ["The moments are spins alone, and a site's is that within a sphere whose radius is about 0.4 of its atom's shortest bond.", "In our tests on five chlorides and bromides, the gap in r²SCAN with a U was up to 1.5 eV too narrow. We have tested no fluoride, whose gap may be several eV too narrow."], "caution": "Some of these results are doubtful; see the notes after them.", "values": {"magnetic_order": "antiferromagnetic", "kind_of_order_is_decided_in_this_method": true, "net_moment_μB_per_formula_unit": 0.0, "site_moments_μB": {"Mn": [4.31, -4.31]}, "list_of_orders": [{"order": "the ground state's order (spins opposed in all of the Mn–Mn pairs at 3.66 Å, half at 3.68 Å and all at 5.24 Å)", "energy_meV_per_magnetic_atom": -8.4}, {"order": "spins opposed in all of the Mn–Mn pairs at 3.66 Å, half at 3.68 Å and none at 5.24 Å", "energy_meV_per_magnetic_atom": -8.0}, {"order": "spins opposed in half of the Mn–Mn pairs at 3.66 Å, half at 3.68 Å and all at 5.24 Å", "energy_meV_per_magnetic_atom": -6.2}, {"order": "spins opposed in none of the Mn–Mn pairs at 3.66 Å, all at 3.68 Å and none at 5.24 Å", "energy_meV_per_magnetic_atom": -6.0}, {"order": "parallel spins", "energy_meV_per_magnetic_atom": 0}]}, "structure": {"origin_choice": 2, "cell": {"a": 3.662, "c": 5.238}, "sites": [["Mn", "2a", 0.75, 0.25, 0.75], ["F", "4d", 0.25, 0.25, 0.0369]], "relaxed_in": "r²SCAN+U (U = 1.7 eV on Mn)", "starting_structure": "a calculated one from the Open Quantum Materials Database"}, "ground_state": {"method": "r²SCAN+U", "program": "dft", "energy_above_hull_meV_per_atom": 25}, "notes_on_the_results": {"notes": ["By their coarse meshes of k-points, the list's energies can be several meV off.", "The crystal lies 25 meV per atom above another structure of this formula, a measured one (COD 9007535) in space group P4_2/mnm.", "Spins are opposed in all of the Mn–Mn pairs at 3.66 Å and in half at 3.68 Å. The spins form (111) layers 1.2 Å apart, two up and two down.", "This is the lowest state found from eight collinear starts. The list's distances and energies, per Mn, are from rougher runs with fewer k-points, on the structure relaxed from parallel spins. With the full k-points, and relaxed only where that promised a gain, this state lies 8.4 meV per Mn below parallel spins. Relaxing this order promised next to no gain, so its structure is the one to which the parallel start relaxed. The list leaves out further states, from −6.0 up."]}}